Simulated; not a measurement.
{"formula": "Pd5Te2", "space_group": "C2/m", "property": "plasma frequency and Fermi velocity", "method": {"name": "r²SCAN", "program": "The DFT code and BoltzTraP2 26.3.1", "known_error": "In our tests on 28 metals, its plasma frequencies missed the measured ones by 13% in the median and were mostly too high, most of all in the magnets Fe and FeSn, at 1.7 and 2.6 times the measured."}, "notes": ["BoltzTraP2 interpolated the bands from 1814 irreducible k-points. The sums over the Fermi surface are at 300 K, without spin–orbit coupling. The plasma frequency is Drude's, unscreened. All electrons are taken to have one mean free path λ, which isn't calculated. Correlations that make electrons heavier are left out."], "values": {"plasma_frequency_eV": 4.02, "rms_fermi_velocity_1e5_m_per_s": 4.53, "resistivity_times_mean_free_path_1e-16_ohm_m2": 14.8, "lowest_plasma_frequency_eV": 3.03, "highest_plasma_frequency_eV": 4.54, "resistivity_times_mean_free_path_along_best_axis_1e-16_ohm_m2": 12.3, "resistivity_times_mean_free_path_along_worst_axis_1e-16_ohm_m2": 22.3}, "structure": {"cell": {"a": 14.025, "b": 5.945, "c": 6.563, "beta": 116.35}, "sites": [["Pd", "4g", 0, 0.2493, 0], ["Pd", "4i", 0.1204, 0, 0.8248], ["Pd", "4i", 0.4114, 0, 0.5779], ["Pd", "8j", 0.2287, 0.2516, 0.2581], ["Te", "4i", 0.1096, 0, 0.3968], ["Te", "4i", 0.3733, 0, 0.1381]], "relaxed_in": "r²SCAN", "starting_structure": "a calculated one from the Open Quantum Materials Database"}, "ground_state": {"method": "r²SCAN", "program": "dft", "energy_above_hull_meV_per_atom": 32, "magnetic_order": "none"}, "notes_on_the_results": {"notes": ["The plasma frequency is 4.54 eV at 8° from the normal to the ab plane, 4.32 along b and 3.03 at 8° from a, with a root mean square of 4.02. On their own k-mesh, these sums have 0.53 states per eV and atom at the Fermi level.", "The resistivity times λ is 12.3 × 10⁻¹⁶ Ω m² at 12° from the normal to the ab plane, 13.0 along b and 22.3 at 12° from a, with a harmonic mean of 14.8."]}, "run_times": {"this_property": ["r²SCAN single point with band energies, 9 runs (14 atoms, 200 k-points): from 19 s (bands at 95 k-points) to 47 s (bands at 605 k-points) on 16 vCPUs (AMD EPYC), summing to 5.8 min.", "BoltzTraP2, band interpolation and Boltzmann transport, 4 runs (14 atoms, 8 bands): from 4 s (95 irreducible k-points) to 14 s (1,814 irreducible k-points) on 4 vCPUs, summing to 29 s.", "Together these used 94 vCPU-minutes."]}}